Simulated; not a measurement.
{"material": "amorphous Zr₀.₇Al₀.₃O₁.₈₅ on GaN", "family": "amorphous insulators on GaN and silicon carbide", "design": {"channel": "GaN", "host": "Zr", "guest": "Al", "share": 0.3, "nitrogen": 0}, "what": "one periodic stack of amorphous Zr₀.₇Al₀.₃O₁.₈₅ and GaN(0001), with two interfaces", "formula": "Al12Ga120Zr28H18N120O83", "method": "Quenched from the melt with the learned potential PET-MAD, and partly relaxed in r²SCAN with the channel's inner planes held. The barriers use this stack's line-up, HSE06 edges for the channel, and dielectric-dependent PBE0 edges for the vibrating glass. The channel is two mirrored halves, whose backs are capped with hydrogen and face each other across a gap.", "check_against_measurements": {"summary": "Barriers for holes were compared with 18 photoemission values from three groups, mostly of simple oxides on GaN. A change of insulator within one group's values was 0.63 eV off, against 1.03 eV for predicting no change, but among the metal oxides alone it was hardly better than predicting no change. Barriers for electrons failed the same check (1.6 eV off, no better than no change), and oxynitrides, the interface's own dipole and the other properties are unchecked.", "properties": {"barrier for holes": {"bar": "missed, with an error in a change of 0.63 eV, where 0.5 was allowed and predicting no change gives 1.03", "least_change_taken_as_resolved": "0.65 eV"}}, "failed": {"barrier for electrons": "an error in a change of 1.63 eV, against a bar of 0.50 and 1.60 for predicting no change"}}, "caveats": ["The hybrid's gaps of these glasses can miss those of real films by about 2 eV either way. Silica's is 9.9 eV against a measured 8.9 (Afanas'ev and Stesmans, 2000), and MgO's barriers on GaN are 2.3 eV for holes and 0.1 for electrons, against a measured 1.2 and 2.8 (Supardan and colleagues, 2019)."], "caution": "Some of these results are doubtful; see the notes after them.", "against_photoemission": "This very pair wasn't compared. In the check's ZrO₂ on GaN, the insulator's conduction edge over the channel's valence edge is 0.32 eV below one group's measured value, and the barrier for holes is 0.75 eV above one group's measured value. This design may miss by another amount.", "quench_ps": 13.8, "barriers_ev": {"electrons": 1.392, "holes": 1.484}, "r2scan_gap_at_one_k_point_ev": 2.385, "largest_force_left_ev_angstrom": 0.088, "structure_from_learned_potential": {"lattice_angstrom": [[9.567, 5.524, 0.0], [-9.567, 5.524, 0.0], [0.0, 0.0, 46.295]], "sites_fractional": [["Ga", 0.0049, 0.4988, 0.6066], ["Ga", 0.1698, 0.8326, 0.6059], ["Ga", 0.0007, 0.9959, 0.6055], ["Ga", 0.1689, 0.3282, 0.6063], ["Ga", 0.3379, 0.667, 0.6065], ["Ga", 0.3342, 0.1629, 0.6065], ["Ga", 0.5034, 0.496, 0.6078], ["Ga", 0.6683, 0.8317, 0.6042], ["Ga", 0.5026, 0.9963, 0.6042], ["Ga", 0.6628, 0.3233, 0.6046], ["Ga", 0.8342, 0.6609, 0.6051], ["Ga", 0.8382, 0.1691, 0.6074], ["N", 0.1708, 0.6655, 0.592], ["N", 0.3359, 0.9988, 0.5917], ["N", 0.1673, 0.1616, 0.5921], ["N", 0.3369, 0.4984, 0.5934], ["N", 0.5018, 0.8296, 0.5911], ["N", 0.498, 0.33, 0.5918], ["N", 0.6674, 0.6628, 0.5921], ["N", 0.8359, 0.0008, 0.5924], ["N", 0.6702, 0.1624, 0.5915], ["N", 0.8339, 0.4935, 0.5927], ["N", 0.0, 0.8286, 0.5921], ["N", 0.0057, 0.3333, 0.5921], ["Ga", 0.1674, 0.6664, 0.5502], ["Ga", 0.3334, 0.0, 0.5499], ["Ga", 0.1671, 0.1661, 0.5501], ["Ga", 0.334, 0.4998, 0.5508], ["Ga", 0.4997, 0.8324, 0.5495], ["Ga", 0.4992, 0.333, 0.5501], ["Ga", 0.6661, 0.6655, 0.55], ["Ga", 0.8341, 0.001, 0.5502], ["Ga", 0.6677, 0.1661, 0.5498], ["Ga", 0.8339, 0.4991, 0.5502], ["Ga", 0.0001, 0.8327, 0.55], ["Ga", 0.0009, 0.3334, 0.5503], ["N", 0.0, 0.5, 0.5361], ["N", 0.1667, 0.8333, 0.5361], ["N", 0.0, 0.0, 0.5361], ["N", 0.1667, 0.3333, 0.5361], ["N", 0.3333, 0.6667, 0.5361], ["N", 0.3333, 0.1667, 0.5361], ["N", 0.5, 0.5, 0.5361], ["N", 0.6667, 0.8333, 0.5361], ["N", 0.5, 0.0, 0.5361], ["N", 0.6667, 0.3333, 0.5361], ["N", 0.8333, 0.6667, 0.5361], ["N", 0.8333, 0.1667, 0.5361], ["Ga", 0.0, 0.5, 0.4939], ["Ga", 0.1667, 0.8333, 0.4939], ["Ga", 0.0, 0.0, 0.4939], ["Ga", 0.1667, 0.3333, 0.4939], ["Ga", 0.3333, 0.6667, 0.4939], ["Ga", 0.3333, 0.1667, 0.4939], ["Ga", 0.5, 0.5, 0.4939], ["Ga", 0.6667, 0.8333, 0.4939], ["Ga", 0.5, 0.0, 0.4939], ["Ga", 0.6667, 0.3333, 0.4939], ["Ga", 0.8333, 0.6667, 0.4939], ["Ga", 0.8333, 0.1667, 0.4939], ["N", 0.1667, 0.6667, 0.48], ["N", 0.3333, 1.0, 0.48], ["N", 0.1667, 0.1667, 0.48], ["N", 0.3333, 0.5, 0.48], ["N", 0.5, 0.8333, 0.48], ["N", 0.5, 0.3333, 0.48], ["N", 0.6667, 0.6667, 0.48], ["N", 0.8333, 1.0, 0.48], ["N", 0.6667, 0.1667, 0.48], ["N", 0.8333, 0.5, 0.48], ["N", 0.0, 0.8333, 0.48], ["N", 1.0, 0.3333, 0.48], ["Ga", 0.1667, 0.6667, 0.4378], ["Ga", 0.3333, 1.0, 0.4378], ["Ga", 0.1667, 0.1667, 0.4378], ["Ga", 0.3333, 0.5, 0.4378], ["Ga", 0.5, 0.8333, 0.4378], ["Ga", 0.5, 0.3333, 0.4378], ["Ga", 0.6667, 0.6667, 0.4378], ["Ga", 0.8333, 1.0, 0.4378], ["Ga", 0.6667, 0.1667, 0.4378], ["Ga", 0.8333, 0.5, 0.4378], ["Ga", 0.0, 0.8333, 0.4378], ["Ga", 1.0, 0.3333, 0.4378], ["N", 0.0, 0.5, 0.4239], ["N", 0.1667, 0.8333, 0.4239], ["N", 0.0, 0.0, 0.4239], ["N", 0.1667, 0.3333, 0.4239], ["N", 0.3333, 0.6667, 0.4239], ["N", 0.3333, 0.1667, 0.4239], ["N", 0.5, 0.5, 0.4239], ["N", 0.6667, 0.8333, 0.4239], ["N", 0.5, 0.0, 0.4239], ["N", 0.6667, 0.3333, 0.4239], ["N", 0.8333, 0.6667, 0.4239], ["N", 0.8333, 0.1667, 0.4239], ["Ga", 0.0, 0.5, 0.3817], ["Ga", 0.1667, 0.8333, 0.3817], ["Ga", 0.0, 0.0, 0.3817], ["Ga", 0.1667, 0.3333, 0.3817], ["Ga", 0.3333, 0.6667, 0.3817], ["Ga", 0.3333, 0.1667, 0.3817], ["Ga", 0.5, 0.5, 0.3817], ["Ga", 0.6667, 0.8333, 0.3817], ["Ga", 0.5, 0.0, 0.3817], ["Ga", 0.6667, 0.3333, 0.3817], ["Ga", 0.8333, 0.6667, 0.3817], ["Ga", 0.8333, 0.1667, 0.3817], ["N", 0.1667, 0.6667, 0.3678], ["N", 0.3333, 1.0, 0.3678], ["N", 0.1667, 0.1667, 0.3678], ["N", 0.3333, 0.5, 0.3678], ["N", 0.5, 0.8333, 0.3678], ["N", 0.5, 0.3333, 0.3678], ["N", 0.6667, 0.6667, 0.3678], ["N", 0.8333, 1.0, 0.3678], ["N", 0.6667, 0.1667, 0.3678], ["N", 0.8333, 0.5, 0.3678], ["N", 0.0, 0.8333, 0.3678], ["N", 1.0, 0.3333, 0.3678], ["H", 0.3333, 1.0, 0.3458], ["H", 0.1667, 0.1667, 0.3458], ["H", 0.3333, 0.5, 0.3458], ["H", 0.5, 0.8333, 0.3458], ["H", 0.6667, 0.6667, 0.3458], ["H", 0.6667, 0.1667, 0.3458], ["H", 0.8333, 0.5, 0.3458], ["H", 0.0, 0.8333, 0.3458], ["H", 1.0, 0.3333, 0.3458], ["Ga", 0.9998, 0.4984, 0.9989], ["Ga", 0.1656, 0.8366, 0.0015], ["Ga", 0.997, 0.9974, 0.002], ["Ga", 0.1678, 0.3319, 0.999], ["Ga", 0.3348, 0.6662, 0.9994], ["Ga", 0.3324, 0.162, 0.0011], ["Ga", 0.4996, 0.4971, 0.0025], ["Ga", 0.6655, 0.8366, 0.9985], ["Ga", 0.4934, 0.9929, 0.9998], ["Ga", 0.6656, 0.3333, 0.9998], ["Ga", 0.8335, 0.6668, 0.999], ["Ga", 0.8326, 0.1638, 0.9988], ["N", 0.1661, 0.6665, 0.0122], ["N", 0.3329, 0.9987, 0.0154], ["N", 0.1671, 0.1659, 0.0136], ["N", 0.331, 0.4981, 0.0139], ["N", 0.4973, 0.8308, 0.0146], ["N", 0.4998, 0.3295, 0.0149], ["N", 0.6674, 0.668, 0.0127], ["N", 0.8316, 0.9998, 0.0145], ["N", 0.6641, 0.1641, 0.0116], ["N", 0.8328, 0.499, 0.0131], ["N", 0.9963, 0.8305, 0.0148], ["N", 0.0008, 0.3331, 0.0129], ["Ga", 0.1667, 0.6664, 0.0554], ["Ga", 0.3338, 0.9999, 0.0567], ["Ga", 0.1671, 0.167, 0.056], ["Ga", 0.3325, 0.4998, 0.0561], ["Ga", 0.4997, 0.8328, 0.056], ["Ga", 0.5002, 0.3324, 0.0566], ["Ga", 0.6678, 0.6681, 0.0555], ["Ga", 0.8324, 0.9999, 0.0561], ["Ga", 0.6663, 0.166, 0.0552], ["Ga", 0.8334, 0.5, 0.0556], ["Ga", 0.9992, 0.8327, 0.0565], ["Ga", 0.0003, 0.3332, 0.0554], ["N", 0.0, 0.5, 0.0699], ["N", 0.1667, 0.8333, 0.0699], ["N", 0.0, 0.0, 0.0699], ["N", 0.1667, 0.3333, 0.0699], ["N", 0.3333, 0.6667, 0.0699], ["N", 0.3333, 0.1667, 0.0699], ["N", 0.5, 0.5, 0.0699], ["N", 0.6667, 0.8333, 0.0699], ["N", 0.5, 0.0, 0.0699], ["N", 0.6667, 0.3333, 0.0699], ["N", 0.8333, 0.6667, 0.0699], ["N", 0.8333, 0.1667, 0.0699], ["Ga", 0.0, 0.5, 0.1122], ["Ga", 0.1667, 0.8333, 0.1122], ["Ga", 0.0, 0.0, 0.1122], ["Ga", 0.1667, 0.3333, 0.1122], ["Ga", 0.3333, 0.6667, 0.1122], ["Ga", 0.3333, 0.1667, 0.1122], ["Ga", 0.5, 0.5, 0.1122], ["Ga", 0.6667, 0.8333, 0.1122], ["Ga", 0.5, 0.0, 0.1122], ["Ga", 0.6667, 0.3333, 0.1122], ["Ga", 0.8333, 0.6667, 0.1122], ["Ga", 0.8333, 0.1667, 0.1122], ["N", 0.1667, 0.6667, 0.126], ["N", 0.3333, 1.0, 0.126], ["N", 0.1667, 0.1667, 0.126], ["N", 0.3333, 0.5, 0.126], ["N", 0.5, 0.8333, 0.126], ["N", 0.5, 0.3333, 0.126], ["N", 0.6667, 0.6667, 0.126], ["N", 0.8333, 1.0, 0.126], ["N", 0.6667, 0.1667, 0.126], ["N", 0.8333, 0.5, 0.126], ["N", 0.0, 0.8333, 0.126], ["N", 1.0, 0.3333, 0.126], ["Ga", 0.1667, 0.6667, 0.1683], ["Ga", 0.3333, 1.0, 0.1683], ["Ga", 0.1667, 0.1667, 0.1683], ["Ga", 0.3333, 0.5, 0.1683], ["Ga", 0.5, 0.8333, 0.1683], ["Ga", 0.5, 0.3333, 0.1683], ["Ga", 0.6667, 0.6667, 0.1683], ["Ga", 0.8333, 1.0, 0.1683], ["Ga", 0.6667, 0.1667, 0.1683], ["Ga", 0.8333, 0.5, 0.1683], ["Ga", 0.0, 0.8333, 0.1683], ["Ga", 1.0, 0.3333, 0.1683], ["N", 0.0, 0.5, 0.1821], ["N", 0.1667, 0.8333, 0.1821], ["N", 0.0, 0.0, 0.1821], ["N", 0.1667, 0.3333, 0.1821], ["N", 0.3333, 0.6667, 0.1821], ["N", 0.3333, 0.1667, 0.1821], ["N", 0.5, 0.5, 0.1821], ["N", 0.6667, 0.8333, 0.1821], ["N", 0.5, 0.0, 0.1821], ["N", 0.6667, 0.3333, 0.1821], ["N", 0.8333, 0.6667, 0.1821], ["N", 0.8333, 0.1667, 0.1821], ["Ga", 0.0, 0.5, 0.2244], ["Ga", 0.1667, 0.8333, 0.2244], ["Ga", 0.0, 0.0, 0.2244], ["Ga", 0.1667, 0.3333, 0.2244], ["Ga", 0.3333, 0.6667, 0.2244], ["Ga", 0.3333, 0.1667, 0.2244], ["Ga", 0.5, 0.5, 0.2244], ["Ga", 0.6667, 0.8333, 0.2244], ["Ga", 0.5, 0.0, 0.2244], ["Ga", 0.6667, 0.3333, 0.2244], ["Ga", 0.8333, 0.6667, 0.2244], ["Ga", 0.8333, 0.1667, 0.2244], ["N", 0.1667, 0.6667, 0.2382], ["N", 0.3333, 1.0, 0.2382], ["N", 0.1667, 0.1667, 0.2382], ["N", 0.3333, 0.5, 0.2382], ["N", 0.5, 0.8333, 0.2382], ["N", 0.5, 0.3333, 0.2382], ["N", 0.6667, 0.6667, 0.2382], ["N", 0.8333, 1.0, 0.2382], ["N", 0.6667, 0.1667, 0.2382], ["N", 0.8333, 0.5, 0.2382], ["N", 0.0, 0.8333, 0.2382], ["N", 1.0, 0.3333, 0.2382], ["H", 0.3333, 1.0, 0.2603], ["H", 0.1667, 0.1667, 0.2603], ["H", 0.3333, 0.5, 0.2603], ["H", 0.5, 0.8333, 0.2603], ["H", 0.6667, 0.6667, 0.2603], ["H", 0.6667, 0.1667, 0.2603], ["H", 0.8333, 0.5, 0.2603], ["H", 0.0, 0.8333, 0.2603], ["H", 1.0, 0.3333, 0.2603], ["O", 0.4508, 0.7039, 0.7503], ["O", 0.0707, 0.8718, 0.7549], ["Al", 0.4039, 0.2383, 0.8864], ["Al", 0.5842, 0.0612, 0.7606], ["O", 0.9901, 0.9964, 0.962], ["O", 0.548, 0.2839, 0.6996], ["O", 0.304, 0.7241, 0.8683], ["O", 0.6522, 0.8642, 0.9608], ["Zr", 0.8234, 0.8183, 0.6683], ["Al", 0.4903, 0.3163, 0.9456], ["O", 0.7769, 0.7363, 0.7554], ["O", 0.4461, 0.1331, 0.9123], ["O", 0.4547, 0.3744, 0.9127], ["O", 0.0597, 0.6897, 0.7035], ["O", 0.7991, 0.3997, 0.7996], ["Zr", 0.1203, 0.7248, 0.8841], ["O", 0.4442, 0.9486, 0.9609], ["O", 0.6734, 0.8367, 0.6444], ["Zr", 0.5225, 0.7954, 0.878], ["O", 0.52, 0.9875, 0.8522], ["Zr", 0.8423, 0.4896, 0.9349], ["O", 0.2413, 0.1939, 0.8728], ["Zr", 0.76, 0.0249, 0.8402], ["O", 0.4783, 0.4548, 0.9638], ["O", 0.1058, 0.352, 0.8387], ["O", 0.6211, 0.2995, 0.6433], ["Zr", 0.1581, 0.1245, 0.6748], ["O", 0.7166, 0.8854, 0.698], ["O", 0.4951, 0.9183, 0.9099], ["O", 0.9703, 0.9229, 0.7006], ["O", 0.5522, 0.3521, 0.7999], ["O", 0.822, 0.9631, 0.8025], ["O", 0.311, 0.3245, 0.6971], ["Zr", 0.6775, 0.4589, 0.6691], ["O", 0.6995, 0.0079, 0.7474], ["Zr", 0.1813, 0.6905, 0.6717], ["O", 0.1898, 0.3165, 0.6459], ["Zr", 0.9366, 0.7303, 0.7252], ["Zr", 0.3357, 0.4837, 0.6715], ["O", 0.9459, 0.2475, 0.7855], ["Zr", 0.3715, 0.5067, 0.9345], ["O", 0.7478, 0.6465, 0.6993], ["Zr", 0.2664, 0.0114, 0.7744], ["O", 0.6657, 0.2373, 0.7491], ["O", 0.316, 0.1345, 0.6465], ["O", 0.8794, 0.2646, 0.721], ["Al", 0.0626, 0.1238, 0.8783], ["O", 0.8105, 0.3977, 0.6877], ["Al", 0.814, 0.0726, 0.7769], ["O", 0.7761, 0.2212, 0.8531], ["O", 0.0383, 0.5059, 0.877], ["O", 0.5496, 0.5758, 0.7924], ["Al", 0.5001, 0.6611, 0.8183], ["O", 0.2375, 0.4426, 0.9031], ["O", 0.5052, 0.6892, 0.9141], ["Al", 0.5001, 0.8311, 0.9434], ["Al", 0.9107, 0.324, 0.8803], ["Al", 0.4311, 0.3805, 0.7783], ["O", 0.502, 0.9805, 0.6436], ["Zr", 0.61, 0.2276, 0.8211], ["O", 0.1089, 0.5419, 0.7624], ["Zr", 0.2286, 0.5, 0.8646], ["O", 0.3766, 0.7189, 0.8076], ["O", 0.8619, 0.7031, 0.8087], ["O", 0.363, 0.8583, 0.6895], ["O", 0.0139, 0.0079, 0.9086], ["O", 0.7819, 0.314, 0.9058], ["Al", 0.3342, 0.9972, 0.9408], ["Zr", 0.3277, 0.868, 0.83], ["Zr", 0.7332, 0.5444, 0.7858], ["O", 0.5054, 0.4533, 0.7418], ["O", 0.8106, 0.646, 0.6454], ["Zr", 0.293, 0.7167, 0.7676], ["O", 0.1255, 0.0449, 0.7996], ["Zr", 0.0122, 0.8525, 0.9354], ["O", 0.6109, 0.0824, 0.6937], ["O", 0.2731, 0.3499, 0.7925], ["O", 0.4076, 0.0664, 0.8096], ["Zr", 0.8724, 0.0588, 0.718], ["O", 0.3622, 0.1568, 0.9613], ["O", 0.029, 0.5133, 0.646], ["O", 0.3571, 0.6742, 0.6474], ["O", 0.9821, 0.4931, 0.9586], ["O", 0.1749, 0.3248, 0.9579], ["O", 0.9663, 0.0814, 0.846], ["O", 0.9871, 0.2257, 0.8957], ["O", 0.5366, 0.2392, 0.8623], ["Zr", 0.9363, 0.8802, 0.7861], ["O", 0.6607, 0.3591, 0.9581], ["Zr", 0.0014, 0.1639, 0.9384], ["O", 0.5099, 0.4872, 0.6485], ["Zr", 0.5842, 0.6597, 0.7327], ["O", 0.8531, 0.5442, 0.7508], ["O", 0.2131, 0.8143, 0.7935], ["Zr", 0.5378, 0.8581, 0.6746], ["O", 0.1684, 0.8863, 0.9632], ["O", 0.9948, 0.9785, 0.6457], ["O", 0.1717, 0.4998, 0.6884], ["O", 0.3579, 0.2066, 0.7568], ["O", 0.4049, 0.9461, 0.7558], ["Al", 0.701, 0.2501, 0.7112], ["Zr", 0.6015, 0.1145, 0.8894], ["O", 0.9469, 0.047, 0.7556], ["Zr", 0.9687, 0.3449, 0.676], ["O", 0.6661, 0.0881, 0.7976], ["Zr", 0.4337, 0.074, 0.6747], ["O", 0.4871, 0.6561, 0.6942], ["O", 0.2865, 0.085, 0.7016], ["O", 0.3598, 0.6622, 0.9593], ["O", 0.6229, 0.8131, 0.838], ["O", 0.9396, 0.6667, 0.9076], ["O", 0.713, 0.9834, 0.8822], ["O", 0.8586, 0.1722, 0.9594], ["O", 0.1738, 0.8237, 0.6449], ["O", 0.2011, 0.8837, 0.9128], ["Al", 0.4029, 0.27, 0.7205], ["O", 0.8599, 0.6739, 0.9587], ["Zr", 0.9081, 0.3949, 0.7633], ["Zr", 0.0948, 0.2202, 0.8083], ["O", 0.1545, 0.8354, 0.85], ["O", 0.863, 0.2095, 0.6457], ["O", 0.0202, 0.1849, 0.6899], ["O", 0.4275, 0.5808, 0.8521]]}, "structure_after_r2scan": {"lattice_angstrom": [[9.567, 5.524, 0.0], [-9.567, 5.524, 0.0], [0.0, 0.0, 46.295]], "sites_fractional": [["Ga", 0.0034, 0.5011, 0.6065], ["Ga", 0.1685, 0.8346, 0.6057], ["Ga", 0.9997, 0.9984, 0.6056], ["Ga", 0.1681, 0.3303, 0.6063], ["Ga", 0.3363, 0.6695, 0.6065], ["Ga", 0.3331, 0.1646, 0.6068], ["Ga", 0.502, 0.4981, 0.6078], ["Ga", 0.6667, 0.834, 0.6043], ["Ga", 0.5011, 0.9992, 0.6046], ["Ga", 0.6627, 0.3275, 0.6044], ["Ga", 0.8331, 0.6638, 0.6053], ["Ga", 0.8368, 0.1718, 0.6077], ["N", 0.1696, 0.6675, 0.5921], ["N", 0.3349, 0.0009, 0.5918], ["N", 0.1666, 0.1636, 0.5923], ["N", 0.3359, 0.5007, 0.5936], ["N", 0.5006, 0.8326, 0.5914], ["N", 0.4965, 0.3319, 0.5919], ["N", 0.6662, 0.6652, 0.5923], ["N", 0.8348, 0.0032, 0.5927], ["N", 0.669, 0.165, 0.5918], ["N", 0.8335, 0.4972, 0.5926], ["N", 0.9991, 0.8312, 0.5922], ["N", 0.0045, 0.3353, 0.5924], ["Ga", 0.1672, 0.6667, 0.5502], ["Ga", 0.3335, 0.0005, 0.55], ["Ga", 0.167, 0.1665, 0.5502], ["Ga", 0.3339, 0.5003, 0.5508], ["Ga", 0.4996, 0.833, 0.5496], ["Ga", 0.4988, 0.3332, 0.5501], ["Ga", 0.6661, 0.6658, 0.5501], ["Ga", 0.8339, 0.0014, 0.5503], ["Ga", 0.6675, 0.1663, 0.5499], ["Ga", 0.8338, 0.4997, 0.5502], ["Ga", 0.0, 0.8331, 0.55], ["Ga", 0.0007, 0.3336, 0.5504], ["N", 0.0, 0.5, 0.5361], ["N", 0.1667, 0.8333, 0.5361], ["N", 0.0, 0.0, 0.5361], ["N", 0.1667, 0.3333, 0.5361], ["N", 0.3333, 0.6667, 0.5361], ["N", 0.3333, 0.1667, 0.5361], ["N", 0.5, 0.5, 0.5361], ["N", 0.6667, 0.8333, 0.5361], ["N", 0.5, 0.0, 0.5361], ["N", 0.6667, 0.3333, 0.5361], ["N", 0.8333, 0.6667, 0.5361], ["N", 0.8333, 0.1667, 0.5361], ["Ga", 0.0, 0.5, 0.4939], ["Ga", 0.1667, 0.8333, 0.4939], ["Ga", 0.0, 0.0, 0.4939], ["Ga", 0.1667, 0.3333, 0.4939], ["Ga", 0.3333, 0.6667, 0.4939], ["Ga", 0.3333, 0.1667, 0.4939], ["Ga", 0.5, 0.5, 0.4939], ["Ga", 0.6667, 0.8333, 0.4939], ["Ga", 0.5, 0.0, 0.4939], ["Ga", 0.6667, 0.3333, 0.4939], ["Ga", 0.8333, 0.6667, 0.4939], ["Ga", 0.8333, 0.1667, 0.4939], ["N", 0.1667, 0.6667, 0.48], ["N", 0.3333, 1.0, 0.48], ["N", 0.1667, 0.1667, 0.48], ["N", 0.3333, 0.5, 0.48], ["N", 0.5, 0.8333, 0.48], ["N", 0.5, 0.3333, 0.48], ["N", 0.6667, 0.6667, 0.48], ["N", 0.8333, 1.0, 0.48], ["N", 0.6667, 0.1667, 0.48], ["N", 0.8333, 0.5, 0.48], ["N", 0.0, 0.8333, 0.48], ["N", 1.0, 0.3333, 0.48], ["Ga", 0.1667, 0.6667, 0.4378], ["Ga", 0.3333, 1.0, 0.4378], ["Ga", 0.1667, 0.1667, 0.4378], ["Ga", 0.3333, 0.5, 0.4378], ["Ga", 0.5, 0.8333, 0.4378], ["Ga", 0.5, 0.3333, 0.4378], ["Ga", 0.6667, 0.6667, 0.4378], ["Ga", 0.8333, 1.0, 0.4378], ["Ga", 0.6667, 0.1667, 0.4378], ["Ga", 0.8333, 0.5, 0.4378], ["Ga", 0.0, 0.8333, 0.4378], ["Ga", 1.0, 0.3333, 0.4378], ["N", 0.0, 0.5, 0.4239], ["N", 0.1667, 0.8333, 0.4239], ["N", 0.0, 0.0, 0.4239], ["N", 0.1667, 0.3333, 0.4239], ["N", 0.3333, 0.6667, 0.4239], ["N", 0.3333, 0.1667, 0.4239], ["N", 0.5, 0.5, 0.4239], ["N", 0.6667, 0.8333, 0.4239], ["N", 0.5, 0.0, 0.4239], ["N", 0.6667, 0.3333, 0.4239], ["N", 0.8333, 0.6667, 0.4239], ["N", 0.8333, 0.1667, 0.4239], ["Ga", 0.0, 0.5, 0.3817], ["Ga", 0.1667, 0.8333, 0.3817], ["Ga", 0.0, 0.0, 0.3817], ["Ga", 0.1667, 0.3333, 0.3817], ["Ga", 0.3333, 0.6667, 0.3817], ["Ga", 0.3333, 0.1667, 0.3817], ["Ga", 0.5, 0.5, 0.3817], ["Ga", 0.6667, 0.8333, 0.3817], ["Ga", 0.5, 0.0, 0.3817], ["Ga", 0.6667, 0.3333, 0.3817], ["Ga", 0.8333, 0.6667, 0.3817], ["Ga", 0.8333, 0.1667, 0.3817], ["N", 0.1667, 0.6667, 0.3678], ["N", 0.3333, 1.0, 0.3678], ["N", 0.1667, 0.1667, 0.3678], ["N", 0.3333, 0.5, 0.3678], ["N", 0.5, 0.8333, 0.3678], ["N", 0.5, 0.3333, 0.3678], ["N", 0.6667, 0.6667, 0.3678], ["N", 0.8333, 1.0, 0.3678], ["N", 0.6667, 0.1667, 0.3678], ["N", 0.8333, 0.5, 0.3678], ["N", 0.0, 0.8333, 0.3678], ["N", 1.0, 0.3333, 0.3678], ["H", 0.3333, 1.0, 0.3458], ["H", 0.1667, 0.1667, 0.3458], ["H", 0.3333, 0.5, 0.3458], ["H", 0.5, 0.8333, 0.3458], ["H", 0.6667, 0.6667, 0.3458], ["H", 0.6667, 0.1667, 0.3458], ["H", 0.8333, 0.5, 0.3458], ["H", 0.0, 0.8333, 0.3458], ["H", 1.0, 0.3333, 0.3458], ["Ga", 0.9995, 0.4996, 0.9991], ["Ga", 0.1657, 0.8382, 0.0014], ["Ga", 0.9974, 0.9996, 0.0021], ["Ga", 0.1681, 0.334, 0.9992], ["Ga", 0.3347, 0.6679, 0.9996], ["Ga", 0.3324, 0.1637, 0.0013], ["Ga", 0.4993, 0.4983, 0.0023], ["Ga", 0.6651, 0.8381, 0.9985], ["Ga", 0.4932, 0.9944, 0.0], ["Ga", 0.6655, 0.3351, 0.9998], ["Ga", 0.8337, 0.6688, 0.9993], ["Ga", 0.8328, 0.1653, 0.999], ["N", 0.166, 0.668, 0.0123], ["N", 0.3329, 0.0002, 0.0155], ["N", 0.1675, 0.1679, 0.0138], ["N", 0.3316, 0.5001, 0.0139], ["N", 0.4973, 0.8324, 0.0147], ["N", 0.5, 0.3311, 0.0149], ["N", 0.667, 0.6692, 0.0127], ["N", 0.8315, 0.001, 0.0145], ["N", 0.6643, 0.1658, 0.0117], ["N", 0.8327, 0.5004, 0.0133], ["N", 0.9969, 0.8326, 0.0149], ["N", 0.001, 0.3345, 0.0131], ["Ga", 0.1669, 0.6667, 0.0554], ["Ga", 0.3338, 0.0001, 0.0568], ["Ga", 0.1671, 0.1673, 0.0561], ["Ga", 0.3325, 0.5, 0.0561], ["Ga", 0.4998, 0.8331, 0.0561], ["Ga", 0.5002, 0.3327, 0.0566], ["Ga", 0.6675, 0.6682, 0.0555], ["Ga", 0.8324, 0.9999, 0.0561], ["Ga", 0.6663, 0.1663, 0.0552], ["Ga", 0.8334, 0.5003, 0.0557], ["Ga", 0.9993, 0.833, 0.0565], ["Ga", 0.0002, 0.3334, 0.0555], ["N", 0.0, 0.5, 0.0699], ["N", 0.1667, 0.8333, 0.0699], ["N", 0.0, 0.0, 0.0699], ["N", 0.1667, 0.3333, 0.0699], ["N", 0.3333, 0.6667, 0.0699], ["N", 0.3333, 0.1667, 0.0699], ["N", 0.5, 0.5, 0.0699], ["N", 0.6667, 0.8333, 0.0699], ["N", 0.5, 0.0, 0.0699], ["N", 0.6667, 0.3333, 0.0699], ["N", 0.8333, 0.6667, 0.0699], ["N", 0.8333, 0.1667, 0.0699], ["Ga", 0.0, 0.5, 0.1122], ["Ga", 0.1667, 0.8333, 0.1122], ["Ga", 0.0, 0.0, 0.1122], ["Ga", 0.1667, 0.3333, 0.1122], ["Ga", 0.3333, 0.6667, 0.1122], ["Ga", 0.3333, 0.1667, 0.1122], ["Ga", 0.5, 0.5, 0.1122], ["Ga", 0.6667, 0.8333, 0.1122], ["Ga", 0.5, 0.0, 0.1122], ["Ga", 0.6667, 0.3333, 0.1122], ["Ga", 0.8333, 0.6667, 0.1122], ["Ga", 0.8333, 0.1667, 0.1122], ["N", 0.1667, 0.6667, 0.126], ["N", 0.3333, 1.0, 0.126], ["N", 0.1667, 0.1667, 0.126], ["N", 0.3333, 0.5, 0.126], ["N", 0.5, 0.8333, 0.126], ["N", 0.5, 0.3333, 0.126], ["N", 0.6667, 0.6667, 0.126], ["N", 0.8333, 1.0, 0.126], ["N", 0.6667, 0.1667, 0.126], ["N", 0.8333, 0.5, 0.126], ["N", 0.0, 0.8333, 0.126], ["N", 1.0, 0.3333, 0.126], ["Ga", 0.1667, 0.6667, 0.1683], ["Ga", 0.3333, 1.0, 0.1683], ["Ga", 0.1667, 0.1667, 0.1683], ["Ga", 0.3333, 0.5, 0.1683], ["Ga", 0.5, 0.8333, 0.1683], ["Ga", 0.5, 0.3333, 0.1683], ["Ga", 0.6667, 0.6667, 0.1683], ["Ga", 0.8333, 1.0, 0.1683], ["Ga", 0.6667, 0.1667, 0.1683], ["Ga", 0.8333, 0.5, 0.1683], ["Ga", 0.0, 0.8333, 0.1683], ["Ga", 1.0, 0.3333, 0.1683], ["N", 0.0, 0.5, 0.1821], ["N", 0.1667, 0.8333, 0.1821], ["N", 0.0, 0.0, 0.1821], ["N", 0.1667, 0.3333, 0.1821], ["N", 0.3333, 0.6667, 0.1821], ["N", 0.3333, 0.1667, 0.1821], ["N", 0.5, 0.5, 0.1821], ["N", 0.6667, 0.8333, 0.1821], ["N", 0.5, 0.0, 0.1821], ["N", 0.6667, 0.3333, 0.1821], ["N", 0.8333, 0.6667, 0.1821], ["N", 0.8333, 0.1667, 0.1821], ["Ga", 0.0, 0.5, 0.2244], ["Ga", 0.1667, 0.8333, 0.2244], ["Ga", 0.0, 0.0, 0.2244], ["Ga", 0.1667, 0.3333, 0.2244], ["Ga", 0.3333, 0.6667, 0.2244], ["Ga", 0.3333, 0.1667, 0.2244], ["Ga", 0.5, 0.5, 0.2244], ["Ga", 0.6667, 0.8333, 0.2244], ["Ga", 0.5, 0.0, 0.2244], ["Ga", 0.6667, 0.3333, 0.2244], ["Ga", 0.8333, 0.6667, 0.2244], ["Ga", 0.8333, 0.1667, 0.2244], ["N", 0.1667, 0.6667, 0.2382], ["N", 0.3333, 1.0, 0.2382], ["N", 0.1667, 0.1667, 0.2382], ["N", 0.3333, 0.5, 0.2382], ["N", 0.5, 0.8333, 0.2382], ["N", 0.5, 0.3333, 0.2382], ["N", 0.6667, 0.6667, 0.2382], ["N", 0.8333, 1.0, 0.2382], ["N", 0.6667, 0.1667, 0.2382], ["N", 0.8333, 0.5, 0.2382], ["N", 0.0, 0.8333, 0.2382], ["N", 1.0, 0.3333, 0.2382], ["H", 0.3333, 1.0, 0.2603], ["H", 0.1667, 0.1667, 0.2603], ["H", 0.3333, 0.5, 0.2603], ["H", 0.5, 0.8333, 0.2603], ["H", 0.6667, 0.6667, 0.2603], ["H", 0.6667, 0.1667, 0.2603], ["H", 0.8333, 0.5, 0.2603], ["H", 0.0, 0.8333, 0.2603], ["H", 1.0, 0.3333, 0.2603], ["O", 0.4502, 0.7151, 0.7506], ["O", 0.0669, 0.8786, 0.7554], ["Al", 0.4041, 0.2445, 0.8864], ["Al", 0.5805, 0.0693, 0.7604], ["O", 0.9932, 0.0026, 0.9623], ["O", 0.5435, 0.2903, 0.6996], ["O", 0.3017, 0.7312, 0.8686], ["O", 0.6506, 0.8646, 0.9608], ["Zr", 0.8206, 0.8265, 0.6684], ["Al", 0.4894, 0.3165, 0.945], ["O", 0.7736, 0.7467, 0.7556], ["O", 0.4484, 0.1428, 0.9134], ["O", 0.4558, 0.3804, 0.9126], ["O", 0.0547, 0.6981, 0.703], ["O", 0.7947, 0.4083, 0.7993], ["Zr", 0.1209, 0.7324, 0.8844], ["O", 0.4441, 0.9514, 0.9612], ["O", 0.6698, 0.8415, 0.6446], ["Zr", 0.5206, 0.8031, 0.8781], ["O", 0.5178, 0.9941, 0.8528], ["Zr", 0.8426, 0.4953, 0.9354], ["O", 0.2407, 0.1978, 0.8732], ["Zr", 0.7597, 0.0338, 0.8408], ["O", 0.4767, 0.4556, 0.9636], ["O", 0.11, 0.3596, 0.8387], ["O", 0.6286, 0.3146, 0.6432], ["Zr", 0.1566, 0.136, 0.6747], ["O", 0.7123, 0.8931, 0.6983], ["O", 0.4927, 0.9243, 0.9102], ["O", 0.9637, 0.9296, 0.7015], ["O", 0.5469, 0.3605, 0.8], ["O", 0.8199, 0.9739, 0.8028], ["O", 0.3093, 0.3348, 0.6973], ["Zr", 0.675, 0.4671, 0.6694], ["O", 0.6967, 0.0161, 0.7477], ["Zr", 0.1763, 0.6948, 0.6715], ["O", 0.1885, 0.3203, 0.6461], ["Zr", 0.9331, 0.7394, 0.7252], ["Zr", 0.3331, 0.492, 0.6713], ["O", 0.9413, 0.2581, 0.786], ["Zr", 0.3714, 0.51, 0.9346], ["O", 0.7441, 0.6555, 0.6995], ["Zr", 0.2624, 0.0203, 0.7743], ["O", 0.6609, 0.2453, 0.7492], ["O", 0.3151, 0.14, 0.6469], ["O", 0.8746, 0.271, 0.7214], ["Al", 0.0623, 0.1299, 0.8784], ["O", 0.8072, 0.4052, 0.6886], ["Al", 0.8101, 0.0831, 0.7773], ["O", 0.7757, 0.2291, 0.8537], ["O", 0.0394, 0.5111, 0.8777], ["O", 0.546, 0.5846, 0.7927], ["Al", 0.4987, 0.6719, 0.8184], ["O", 0.2389, 0.4431, 0.9031], ["O", 0.5017, 0.6961, 0.9143], ["Al", 0.4993, 0.8335, 0.9432], ["Al", 0.9098, 0.33, 0.8809], ["Al", 0.4276, 0.3903, 0.7781], ["O", 0.4991, 0.9879, 0.6441], ["Zr", 0.6069, 0.2371, 0.8208], ["O", 0.1055, 0.5517, 0.763], ["Zr", 0.2279, 0.5062, 0.8651], ["O", 0.3767, 0.7306, 0.8077], ["O", 0.8567, 0.7114, 0.8085], ["O", 0.3578, 0.8621, 0.6899], ["O", 0.0131, 0.0132, 0.9086], ["O", 0.7812, 0.3191, 0.9063], ["Al", 0.3342, 0.0006, 0.9411], ["Zr", 0.3263, 0.8775, 0.8301], ["Zr", 0.7286, 0.5524, 0.7857], ["O", 0.5046, 0.4635, 0.7419], ["O", 0.8096, 0.6548, 0.6458], ["Zr", 0.2912, 0.7262, 0.7678], ["O", 0.1222, 0.0527, 0.7997], ["Zr", 0.012, 0.8581, 0.9355], ["O", 0.6037, 0.0875, 0.6946], ["O", 0.2676, 0.3586, 0.7912], ["O", 0.4049, 0.0755, 0.8096], ["Zr", 0.8697, 0.066, 0.7184], ["O", 0.3606, 0.1592, 0.9616], ["O", 0.0245, 0.5178, 0.646], ["O", 0.3528, 0.679, 0.6473], ["O", 0.9814, 0.4966, 0.9589], ["O", 0.1753, 0.33, 0.9583], ["O", 0.9649, 0.0888, 0.8463], ["O", 0.9862, 0.2313, 0.8958], ["O", 0.5361, 0.2455, 0.8627], ["Zr", 0.9312, 0.8888, 0.7861], ["O", 0.6604, 0.363, 0.9584], ["Zr", 0.0031, 0.1695, 0.9384], ["O", 0.5072, 0.4943, 0.6486], ["Zr", 0.5819, 0.6706, 0.7325], ["O", 0.8497, 0.5537, 0.7508], ["O", 0.2116, 0.8237, 0.7937], ["Zr", 0.5348, 0.8656, 0.6746], ["O", 0.168, 0.8875, 0.9633], ["O", 0.9924, 0.9862, 0.6461], ["O", 0.167, 0.5049, 0.6882], ["O", 0.3552, 0.2159, 0.7568], ["O", 0.4011, 0.9547, 0.7559], ["Al", 0.6951, 0.2569, 0.7114], ["Zr", 0.6017, 0.1218, 0.8896], ["O", 0.9454, 0.0592, 0.7563], ["Zr", 0.9626, 0.3503, 0.6763], ["O", 0.6618, 0.0975, 0.7976], ["Zr", 0.4256, 0.0755, 0.6758], ["O", 0.482, 0.6628, 0.6945], ["O", 0.2811, 0.0935, 0.7022], ["O", 0.3584, 0.6647, 0.9595], ["O", 0.622, 0.8231, 0.8382], ["O", 0.9417, 0.6729, 0.9083], ["O", 0.7116, 0.9913, 0.8828], ["O", 0.86, 0.1754, 0.9597], ["O", 0.1725, 0.8291, 0.6448], ["O", 0.2025, 0.8929, 0.9127], ["Al", 0.4005, 0.2797, 0.7206], ["O", 0.8604, 0.6782, 0.9592], ["Zr", 0.9049, 0.4045, 0.7631], ["Zr", 0.0915, 0.2284, 0.8075], ["O", 0.1532, 0.843, 0.8505], ["O", 0.8574, 0.2133, 0.6462], ["O", 0.0174, 0.1934, 0.6904], ["O", 0.4269, 0.5912, 0.8523]]}, "definitions": "The barrier for holes is the channel's valence edge less the insulator's, and that for electrons is the insulator's conduction edge less the channel's. By our own rule, the glass's valence edge passes over one filled level for every 20 anions, which in oxides usually puts it 0.2 to 0.7 eV under the highest, and with nitrogen can put it further. Its conduction edge passes over up to as many empty levels that are spread over fewer than ten atoms.", "notes_on_the_results": {"known_limit": "Against 12 measured cases on GaN and SiC, ten of this method's conduction edges were within about 0.8 eV, as often high as low. MgO's was about 3 eV too low, and that of an oxide of Al and Ti 1.5 eV too high. So a change in the barrier for electrons between insulators was no better than predicting none. "}, "run_times": ["r²SCAN and HSE06 on the channel's crystal (4 atoms): 11 s on 16 vCPUs (Intel Xeon).", "melt, quench and vibrations of the glass with PET-MAD, 6 runs (114 atoms): 1,701 to 1,749 s each on 4 vCPUs (AMD EPYC).", "r²SCAN relaxation of the glass in the DFT code, 6 runs (114 atoms): 88 to 669 s each on 16 vCPUs (AMD EPYC).", "levels of the glass in the DFT code, once with HSE06 and twice with dielectric-dependent PBE0, 6 runs (114 atoms): 209 to 320 s each on 16 vCPUs (AMD EPYC).", "melt and quench of the insulator on the channel with PET-MAD, 10 runs (291 atoms): 603 to 2,010 s each on 16 vCPUs (AMD EPYC, Intel Xeon).", "r²SCAN relaxation of the stack in the DFT code, 10 runs (381 atoms): 273 to 712 s each on 16 vCPUs (AMD EPYC)."]}